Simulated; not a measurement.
{"material": "amorphous La₃₁Zr₃₁Y₂₀Ta₁₈ oxide", "nominal_atomic_percent": {"La": 10.93, "O": 64.73, "Ta": 6.35, "Y": 7.05, "Zr": 10.93}, "how_its_cells_were_made": "The learned potential PET-MAD-S 1.6 cooled 6 melts of about 99 atoms (starting temperature 4000 to 4300 K) at 87 to 260 K/ps, with its pressure corrected to DFT's, to 45% of their starting temperature, and then to 300 K in a few ps. VASP, in r²SCAN+rVV10 without spin, then relaxed each glass's atoms and volume at 0 K. Springs kept the hot anions from pairing. So fast a quench leaves more disorder than a real glass has, and the composition may really crystallise or unmix.", "cell": "Number 1 of 6. One cell's values scatter about the glass's.", "atoms_in_the_cell": {"La": 11, "O": 64, "Ta": 6, "Y": 7, "Zr": 11}, "structure": {"method": "A learned potential's quench, last relaxed in r²SCAN+rVV10 by our DFT code.", "cubic_cell_side_angstrom": 11.222, "positions_angstrom": {"La": [[5.06, 11.12, 7.7], [10.65, 7.83, 8.02], [10.26, 8.41, 4.38], [8.09, 0.1, 1.96], [1.56, 6.02, 6.07], [3.21, 7.82, 9.24], [10.93, 4.43, 3.18], [5.88, 4.08, 7.82], [5.31, 9.0, 3.33], [8.48, 4.1, 0.12], [2.27, 7.22, 2.21]], "O": [[9.91, 6.12, 9.98], [1.82, 10.0, 10.32], [2.18, 6.94, 11.13], [6.15, 1.78, 8.65], [6.1, 2.57, 3.41], [1.38, 3.95, 4.92], [3.72, 2.7, 7.5], [0.67, 10.49, 4.44], [10.37, 5.57, 6.73], [7.33, 10.42, 7.61], [8.64, 1.27, 3.94], [5.72, 11.16, 2.52], [8.84, 6.36, 4.13], [3.99, 5.21, 5.66], [9.33, 10.57, 5.99], [1.17, 0.8, 0.89], [6.31, 5.01, 1.59], [6.89, 4.26, 5.29], [1.33, 3.79, 7.52], [5.03, 0.02, 10.72], [0.58, 8.2, 6.03], [2.87, 10.24, 7.78], [8.45, 4.08, 2.76], [4.09, 10.8, 5.21], [1.37, 9.57, 1.83], [1.18, 4.16, 10.44], [9.0, 8.95, 9.19], [3.99, 5.09, 9.14], [1.47, 1.19, 6.3], [6.42, 6.35, 7.02], [5.82, 6.56, 3.97], [10.07, 1.71, 7.38], [10.43, 10.91, 2.16], [11.04, 8.09, 10.86], [3.31, 7.63, 6.9], [6.36, 4.04, 10.27], [9.98, 3.15, 9.66], [11.16, 10.19, 7.88], [7.34, 7.36, 10.2], [4.01, 2.99, 10.84], [3.42, 8.0, 4.35], [9.47, 3.42, 5.29], [7.88, 9.58, 3.89], [8.75, 7.73, 6.51], [6.81, 8.09, 1.78], [7.52, 1.79, 0.37], [0.59, 6.6, 3.86], [3.67, 5.17, 1.94], [4.08, 9.0, 1.32], [10.64, 0.34, 10.2], [6.43, 0.63, 5.43], [4.79, 6.93, 10.87], [2.97, 0.5, 2.82], [0.38, 5.71, 1.28], [10.43, 3.07, 1.15], [1.79, 1.73, 9.54], [6.1, 8.92, 5.9], [3.73, 2.62, 4.68], [5.29, 9.03, 8.96], [1.21, 6.47, 8.75], [0.38, 1.88, 3.53], [9.04, 9.44, 0.59], [8.91, 6.45, 1.18], [8.26, 4.36, 7.69]], "Ta": [[0.61, 6.04, 10.67], [1.01, 0.29, 2.84], [7.87, 3.03, 4.15], [2.36, 2.77, 6.06], [7.48, 10.31, 5.59], [9.02, 7.71, 10.96]], "Y": [[2.36, 9.52, 5.71], [7.13, 8.21, 8.1], [10.49, 1.12, 5.34], [3.22, 10.88, 0.72], [5.78, 8.78, 11.16], [4.83, 4.45, 3.67], [9.28, 11.11, 8.41]], "Zr": [[8.4, 5.75, 6.06], [4.78, 5.05, 0.15], [10.13, 3.68, 7.71], [0.16, 2.25, 10.89], [5.8, 1.92, 10.58], [1.4, 11.15, 8.73], [2.7, 3.57, 9.17], [11.19, 10.04, 0.38], [7.41, 6.36, 2.59], [4.75, 0.97, 3.96], [4.85, 7.0, 5.8]]}}, "density": {"method": "The volume that VASP's r²SCAN+rVV10 gave after the learned potential's quench.", "known_error": "It was 4% from the measured density (root mean square) in 45 oxide glasses and dense films.", "g_per_cm3": 6.19}, "thermal_conductivity": {"method": "Calculated by the harmonic theory of Allen and Feldman, in r²SCAN+rVV10 without spin, by our plane-wave PAW DFT code. That relaxed the cell's atoms again at its volume, to 0.003 eV/Å, and found its force constants by perturbation theory, at 500 eV and Γ. They were interpolated to 4×4×4 wavevectors, with the long-ranged forces of the Born charges. A mode's diffusivity sums its couplings to the others by the heat flux, and we gave that sum's delta function a Gaussian's standard deviation of 1 meV, which is four spacings of the lower half of the modes. The modes have Bose–Einstein statistics, and the structure is frozen at every temperature. Anharmonicity, the long free paths of sound waves, any electrons' heat and a film's interfaces are left out.", "known_error": "It usually reads low, and it failed its check on films. For about 55 bulk oxide glasses at room temperature, it gave a median 0.8 of the measured value, and 0.65 to 1.1 for eight in ten. About a quarter of those were measured as diffusivities, which we multiplied by our own heat capacities. For 19 oxide and nitride films the median was 0.8 too, but that range was 0.5 to 1.6, and it predicted the changes between one laboratory's films no better than assuming none. In–Zn and In–Ga–Zn oxides read 0.45 to 0.75, and no oxide of Hf or Zr could be checked. Other temperatures are nearly unchecked, and the cold values can be much lower still, as Si₃N₄'s was at 100 K.", "at_300_k_w_per_m_k": 0.759, "along_x_y_and_z_at_300_k_w_per_m_k": [0.775, 0.74, 0.764], "by_temperature_w_per_m_k": {"100 K": 0.398, "150 K": 0.541, "200 K": 0.641, "250 K": 0.711, "300 K": 0.759, "400 K": 0.819, "500 K": 0.851, "600 K": 0.87}}, "dielectric_response": {"method": "Perturbation theory in r²SCAN+rVV10 by our DFT code, on a shifted 2×2×2 mesh, with the ions' part from the harmonic modes at Γ. One soft mode can dominate that part in a cell.", "known_error": "These weren't themselves checked against measurements. In 356 oxide cells both constants were a median 2% above those of a method in VASP, whose static constant erred by about 25% against measured oxides. That one was 1.6 to 1.8 times too high for five of nine films with much La or Zr, and only 0.4 to 0.6 of the four highest measured constants, those of Nb₂O₅, SrTa₂O₆, LaLuO₃ and a bismuth borate.", "electronic_dielectric_constant": 4.26, "static_dielectric_constant": 21.0, "mean_born_charges_e": {"La": 4.25, "O": -2.51, "Ta": 5.47, "Y": 3.86, "Zr": 4.91}}, "notes_on_the_results": {"remarks": ["2 of the 6 melts showed Bragg peaks at first, and ended amorphous only when cooled again, faster."]}, "run_times": ["r²SCAN+rVV10 relaxation, perturbation theory with a field and Allen–Feldman sums in our DFT code (99 atoms): 599 s on 16 vCPUs (AMD EPYC)."]}